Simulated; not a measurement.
{"material": "amorphous SiO₂/largely crystalline HfO₂ with an oxide layer of 75% V and 25% Mg", "family": "dipole layers between amorphous silica and largely crystalline hafnia", "design": {"dopant": "Mg", "codopant": "V", "share": 75}, "added_cations_1e14_per_cm2": {"Mg": 1.81, "V": 5.44}, "method": "Learned potentials made this structure. NEP89 quenched the two films, and PET-MAD relaxed them, and then, with every mass set to 25 u, melted the middle of the stack at 5000 K, held it at 3200 K for 4.5 ps, cooled it to 1400 K in 9 ps and then to 100 K, and relaxed it. r²SCAN at 500 eV (PAW, Γ point, dipole correction) then relaxed it for up to 12 steps, towards 0.12 eV/Å. Atoms tagged 0 stayed where the potentials put them, and those tagged 2 moved as one body. The undoped stacks' and crystalline oxides' values were calculated beforehand in the DFT code, with the same PAW files. A threshold shift is the vacuum step of a blank, which is the same stack with a layer of HfO₂, less this stack's.", "check_against_measurements": "This method missed its check: for six elements, differences between mean shifts were 0.32 V off, where 0.25 was allowed and predicting no change gives 0.44. That supports a large change's direction, and not its size. The other quantities are unchecked. No measured shift was compared for V.", "limits": "There is no silicon channel, gate metal or fixed charge, and the layer was put at the interface by hand. The potentials have no explicit long-range electrostatics. PET-MAD's energies favour large dipoles more than r²SCAN's do, so it probably exaggerates differences between layers. The slab's free faces can set its gap. The melt's height is fixed by an assumed volume for each oxide, which the added thickness mostly repeats.", "note": "This is one small glass. Its step scatters from glass to glass by 0.6 to 1.2 V, depending on the layer, so only the mean of many is a prediction. A state's shares are as the DFT code divides it among the atoms, and another division would give other shares.", "zero_of_the_shifts": "The blank only adds HfO₂ to HfO₂, which should shift nothing, yet its vacuum step lies 0.26 ± 0.05 V from that of the stack with no layer, for an unknown cause. So the zero of these shifts is unsure by about that much, and those from the blank were mostly more negative than the measured ones. This layer's mean shift is negative from the blank and positive from the stack with no layer, so the calculation doesn't show which way it moves a threshold.", "threshold_shift_of_all_cells_V": {"mean": -0.154, "standard_error": 0.07, "cells": 122, "mean_from_the_stack_with_no_layer": 0.121}, "left_out_of_the_mean_because": "the gap was under 0.2 eV", "r2SCAN": {"vacuum_step_hafnia_less_silica_eV": -2.949, "slab_gap_eV": 0.036, "highest_filled_state_shares": {"O": 0.93, "Si": 0.06, "Hf": 0.0, "V": 0.0, "Mg": 0.0}, "lowest_empty_state_shares": {"O": 0.23, "Si": 0.0, "Hf": 0.03, "V": 0.73, "Mg": 0.01}, "threshold_shift_V": 2.182, "largest_force_left_eV_per_angstrom": 0.057, "dopants": {"Mg": {"effective_coordination_number": 4.41, "oxygen_bond_angstrom": 2.004, "share_of_its_oxygens_on_Si": 0.12, "share_of_its_oxygens_on_Hf": 0.88}, "V": {"effective_coordination_number": 3.9, "oxygen_bond_angstrom": 1.729, "share_of_its_oxygens_on_Si": 0.17, "share_of_its_oxygens_on_Hf": 0.62}}, "Si_O_Si_bridges": 44, "oxygens_on_one_Si": 8, "O_O_bonds": 0}, "structure_from_the_learned_potentials": {"cell_angstrom": [10.5, 10.5, 30.0], "elements": "O Si Si O O Si Si O O Si O O O O O O Si Si O O O O O Si O O O O O Si O O Si Si Si O O O O O Si O Si O O Si O Si O O O O O O Si Si Si O Si O Si O O O O O Si Si Si O O O O O Hf O O O O O Hf O Hf O Hf O O O O Hf O O O O O Hf O Hf Hf O Hf O O Hf Hf O O O O Hf O O Hf O O Hf Hf O Hf Hf O Hf Hf O O O Hf O O O O Hf O Hf O O Hf Hf O O O O O O V O V O V O O O V O O O O V O Mg O O O O V Mg O O O", "tags": "1000100101101101111100110000111110100111001011001001100111001011001001112222122121212212112222211222212112121122122112121111112121122112221111111111111111111111111111111", "positions_angstrom": [[1.636, 3.09, 11.125], [0.858, 0.258, 6.799], [0.683, 7.931, 6.451], [0.767, 7.976, 8.081], [7.076, 10.222, 16.326], [5.648, 7.048, 6.706], [1.409, 3.101, 6.864], [3.516, 5.954, 15.132], [6.904, 7.275, 5.653], [1.34, 9.468, 13.269], [0.045, 10.062, 12.49], [8.52, 2.298, 8.326], [2.718, 10.211, 12.791], [5.365, 0.164, 12.082], [2.857, 6.079, 8.171], [4.809, 9.445, 14.396], [3.797, 5.066, 13.803], [4.252, 10.455, 13.259], [9.179, 7.9, 11.81], [2.045, 8.832, 10.246], [10.346, 3.455, 6.606], [1.143, 9.414, 5.917], [0.027, 4.16, 13.171], [9.433, 9.469, 11.476], [4.306, 6.373, 6.05], [8.108, 4.556, 7.105], [7.948, 8.412, 7.738], [8.141, 2.042, 5.853], [8.007, 10.196, 11.666], [7.78, 2.696, 9.702], [8.223, 5.4, 11.875], [2.509, 6.323, 10.74], [5.171, 6.872, 11.706], [8.178, 8.204, 6.117], [6.584, 0.109, 10.989], [1.36, 10.481, 8.322], [1.685, 6.778, 5.923], [3.391, 1.434, 9.931], [6.334, 9.55, 9.749], [1.576, 7.927, 12.699], [8.206, 0.493, 6.407], [6.148, 6.028, 7.854], [9.181, 4.94, 10.643], [6.993, 0.261, 7.502], [2.422, 4.785, 12.985], [2.526, 7.816, 11.385], [1.627, 2.932, 8.451], [8.802, 3.104, 6.93], [10.009, 9.506, 9.96], [5.395, 8.51, 7.435], [6.852, 3.969, 9.356], [8.986, 3.325, 10.608], [4.97, 6.296, 10.186], [9.749, 0.4, 6.921], [2.838, 5.842, 6.577], [2.595, 2.772, 9.788], [8.125, 6.897, 12.459], [4.868, 5.721, 12.806], [6.639, 9.308, 8.17], [1.596, 1.596, 6.231], [1.197, 4.358, 11.974], [2.412, 4.269, 6.291], [6.629, 7.437, 12.153], [6.869, 1.578, 10.379], [9.667, 7.594, 5.928], [8.064, 9.692, 5.412], [3.526, 5.683, 9.622], [0.899, 9.18, 9.172], [7.376, 5.182, 8.422], [8.623, 5.769, 9.338], [0.23, 5.279, 10.998], [3.587, 4.101, 9.739], [4.523, 6.539, 22.777], [4.193, 8.289, 24.588], [3.045, 10.039, 24.162], [7.002, 4.789, 24.541], [8.278, 8.24, 20.801], [9.446, 8.292, 24.585], [7.045, 10.043, 22.582], [6.428, 4.971, 16.348], [0.381, 1.289, 23.055], [1.088, 9.521, 14.849], [5.638, 4.788, 23.063], [1.163, 10.331, 18.743], [3.048, 3.039, 24.159], [1.75, 4.795, 24.538], [5.601, 6.3, 19.038], [7.051, 6.533, 22.58], [2.518, 3.24, 15.944], [6.983, 9.893, 20.436], [4.521, 3.039, 22.768], [4.519, 10.042, 22.777], [9.772, 6.543, 22.772], [1.748, 1.289, 24.528], [9.445, 4.795, 24.588], [2.037, 9.891, 20.457], [2.928, 8.197, 19.792], [8.301, 6.54, 24.165], [5.636, 1.292, 23.066], [9.443, 1.285, 24.583], [8.299, 3.04, 24.17], [4.614, 3.775, 14.458], [1.795, 3.043, 22.575], [1.952, 2.801, 20.466], [2.039, 5.602, 16.65], [7.051, 3.04, 22.583], [7.503, 2.354, 16.774], [9.771, 3.043, 22.779], [0.743, 2.849, 18.871], [10.07, 1.093, 18.916], [9.765, 10.04, 22.767], [7.004, 8.289, 24.533], [10.007, 4.527, 19.224], [1.795, 10.036, 22.574], [1.8, 6.539, 22.575], [7.186, 3.261, 20.5], [7.075, 6.589, 20.453], [4.19, 1.294, 24.587], [1.357, 9.364, 16.795], [3.047, 6.538, 24.163], [3.553, 3.224, 19.355], [4.8, 1.592, 18.998], [1.592, 6.654, 20.306], [3.373, 5.516, 20.322], [0.776, 4.636, 20.923], [0.662, 1.2, 20.903], [0.386, 4.794, 23.06], [3.156, 10.152, 16.952], [1.752, 8.291, 24.532], [4.752, 1.775, 16.881], [3.29, 1.018, 20.316], [8.299, 10.039, 24.164], [7.002, 1.294, 24.542], [5.03, 9.844, 16.319], [5.747, 8.285, 20.863], [4.192, 4.785, 24.582], [0.385, 8.293, 23.057], [5.634, 8.291, 23.063], [8.675, 10.175, 19.374], [6.17, 1.362, 20.775], [8.339, 4.971, 20.398], [9.881, 0.736, 16.942], [0.694, 8.395, 20.981], [10.088, 8.57, 17.72], [3.926, 2.521, 15.477], [10.101, 6.659, 19.596], [9.203, 8.122, 19.079], [8.898, 4.691, 17.535], [4.517, 4.892, 19.269], [8.831, 2.613, 19.572], [8.534, 4.015, 14.901], [0.303, 5.468, 15.49], [7.754, 4.028, 16.48], [4.081, 8.07, 11.835], [8.733, 6.6, 13.983], [5.078, 8.082, 17.051], [1.302, 5.415, 18.495], [9.686, 5.13, 14.298], [5.84, 4.809, 20.998], [4.739, 8.204, 18.999], [8.556, 1.056, 14.516], [1.985, 7.509, 16.843], [3.97, 1.29, 14.26], [5.557, 10.158, 18.889], [8.31, 0.868, 16.061], [5.036, 6.303, 16.453], [3.859, 5.201, 17.676], [5.934, 3.339, 18.943], [7.832, 7.371, 18.522]]}, "structure_after_r2SCAN": {"cell_angstrom": [10.5, 10.5, 30.0], "elements": "O Si Si O O Si Si O O Si O O O O O O Si Si O O O O O Si O O O O O Si O O Si Si Si O O O O O Si O Si O O Si O Si O O O O O O Si Si Si O Si O Si O O O O O Si Si Si O O O O O Hf O O O O O Hf O Hf O Hf O O O O Hf O O O O O Hf O Hf Hf O Hf O O Hf Hf O O O O Hf O O Hf O O Hf Hf O Hf Hf O Hf Hf O O O Hf O O O O Hf O Hf O O Hf Hf O O O O O O V O V O V O O O V O O O O V O Mg O O O O V Mg O O O", "tags": "1000100101101101111100110000111110100111001011001001100111001011001001112222122121212212112222211222212112121122122112121111112121122112221111111111111111111111111111111", "positions_angstrom": [[1.64, 2.77, 11.087], [0.858, 0.258, 6.799], [0.683, 7.931, 6.451], [0.767, 7.976, 8.081], [6.709, 10.171, 16.217], [5.648, 7.048, 6.706], [1.409, 3.101, 6.864], [3.25, 5.828, 15.04], [6.904, 7.275, 5.653], [1.281, 9.501, 13.172], [-0.004, 10.106, 12.403], [8.52, 2.298, 8.326], [2.644, 10.243, 12.666], [5.349, 0.107, 12.061], [2.857, 6.079, 8.171], [4.59, 9.223, 14.266], [3.663, 4.974, 13.727], [4.185, 10.325, 13.152], [9.167, 7.926, 11.784], [2.033, 8.875, 10.258], [10.346, 3.455, 6.606], [1.143, 9.414, 5.917], [-0.029, 3.913, 13.022], [9.392, 9.49, 11.404], [4.306, 6.373, 6.05], [8.108, 4.556, 7.105], [7.948, 8.412, 7.738], [8.141, 2.042, 5.853], [7.967, 10.195, 11.611], [7.74, 2.671, 9.684], [8.552, 5.4, 11.999], [2.475, 6.365, 10.72], [5.117, 6.81, 11.687], [8.178, 8.204, 6.117], [6.539, 0.095, 10.945], [1.36, 10.481, 8.322], [1.685, 6.778, 5.923], [3.566, 1.41, 9.744], [6.309, 9.512, 9.74], [1.554, 7.948, 12.677], [8.206, 0.493, 6.407], [6.148, 6.028, 7.854], [9.259, 4.856, 10.603], [6.993, 0.261, 7.502], [2.375, 4.606, 12.834], [2.514, 7.832, 11.365], [1.627, 2.932, 8.451], [8.802, 3.104, 6.93], [9.975, 9.493, 9.902], [5.395, 8.51, 7.435], [6.852, 3.969, 9.356], [8.916, 3.274, 10.643], [4.931, 6.222, 10.183], [9.749, 0.4, 6.921], [2.838, 5.842, 6.577], [2.64, 2.657, 9.729], [8.142, 6.926, 12.459], [4.768, 5.711, 12.828], [6.639, 9.308, 8.17], [1.596, 1.596, 6.231], [1.169, 4.062, 11.875], [2.412, 4.269, 6.291], [6.629, 7.278, 12.057], [6.811, 1.566, 10.347], [9.667, 7.594, 5.928], [8.064, 9.692, 5.412], [3.462, 5.657, 9.63], [0.899, 9.18, 9.172], [7.376, 5.182, 8.422], [8.602, 5.747, 9.399], [0.347, 5.045, 10.829], [3.486, 4.087, 9.828], [4.084, 6.413, 22.578], [3.754, 8.162, 24.389], [2.605, 9.912, 23.963], [6.563, 4.663, 24.343], [7.849, 8.098, 20.581], [9.007, 8.165, 24.386], [6.605, 9.916, 22.384], [6.217, 5.032, 16.127], [-0.058, 1.163, 22.857], [0.997, 9.592, 14.745], [5.198, 4.662, 22.865], [0.716, 10.227, 18.555], [2.608, 2.912, 23.961], [1.31, 4.668, 24.339], [5.148, 6.2, 18.821], [6.611, 6.407, 22.382], [2.256, 3.01, 15.683], [6.572, 9.764, 20.243], [4.081, 2.913, 22.57], [4.08, 9.915, 22.579], [9.332, 6.416, 22.573], [1.309, 1.163, 24.329], [9.006, 4.668, 24.39], [1.572, 9.765, 20.266], [2.475, 8.076, 19.598], [7.861, 6.413, 23.966], [5.196, 1.165, 22.868], [9.004, 1.158, 24.385], [7.86, 2.914, 23.971], [4.466, 3.681, 14.401], [1.356, 2.917, 22.377], [1.505, 2.683, 20.268], [1.699, 5.509, 16.452], [6.612, 2.913, 22.385], [7.085, 2.372, 16.392], [9.332, 2.917, 22.581], [0.324, 2.729, 18.673], [9.629, 0.99, 18.706], [9.326, 9.913, 22.568], [6.565, 8.162, 24.335], [9.585, 4.413, 18.988], [1.356, 9.91, 22.376], [1.36, 6.412, 22.377], [6.76, 3.14, 20.293], [6.627, 6.471, 20.225], [3.75, 1.167, 24.389], [1.069, 9.258, 16.667], [2.608, 6.412, 23.964], [3.118, 3.068, 19.188], [4.364, 1.436, 18.868], [1.155, 6.522, 20.09], [2.919, 5.363, 20.162], [0.32, 4.511, 20.724], [0.206, 1.078, 20.714], [-0.053, 4.667, 22.862], [2.842, 10.054, 16.974], [1.313, 8.165, 24.333], [4.443, 1.638, 16.808], [2.835, 0.869, 20.171], [7.859, 9.912, 23.965], [6.562, 1.167, 24.344], [4.684, 9.776, 16.169], [5.318, 8.163, 20.676], [3.752, 4.658, 24.384], [-0.054, 8.166, 22.858], [5.194, 8.164, 22.865], [8.264, 10.051, 19.182], [5.746, 1.234, 20.61], [7.881, 4.863, 20.112], [9.43, 0.738, 16.74], [0.239, 8.266, 20.784], [9.69, 8.471, 17.499], [3.736, 2.409, 15.362], [9.674, 6.545, 19.362], [8.78, 8.009, 18.839], [8.666, 4.534, 17.21], [4.088, 4.73, 19.13], [8.393, 2.499, 19.358], [8.267, 3.962, 14.53], [0.065, 5.291, 15.218], [7.487, 4.012, 16.112], [4.082, 8.064, 11.8], [8.614, 6.633, 14.005], [4.705, 8.022, 16.897], [0.906, 5.307, 18.294], [9.49, 5.017, 13.951], [5.402, 4.692, 20.798], [4.29, 8.119, 18.815], [8.145, 0.887, 14.275], [1.661, 7.405, 16.686], [3.987, 1.104, 14.248], [5.178, 10.027, 18.737], [7.895, 0.826, 15.831], [4.725, 6.2, 16.458], [3.468, 5.003, 17.505], [5.498, 3.192, 18.777], [7.407, 7.266, 18.281]]}, "run_times": ["melt and quench of 2 cells with the learned potential PET-MAD, 64 runs (169 atoms): 4,422 to 5,879 s each on 4 vCPUs (AMD EPYC).", "r²SCAN relaxation, 128 runs (169 atoms): 109 to 1,428 s each on 16 vCPUs (AMD EPYC, Intel Xeon).", "HSE06 single point, 4 runs (169 atoms): 686 to 1,022 s each on 16 vCPUs (AMD EPYC)."]}